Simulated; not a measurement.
{"series": "Ta in silicides, on a metal's site", "what_changes": "the host", "about": "These values are gathered from the members' own records, and the series may have further members that aren't given here. A pair of members is compared in the methods that have both. The methods disagree on it if two put it in opposite orders, each by more than any stated margin, and it's otherwise too close to tell if one is within that margin. Signs are counted likewise. A percentage is null where the mean size is within the margin. Agreement between methods doesn't show that they're right.", "quantities": [{"quantity": "the solution energy from the guest's element, with the replaced atom going to its own pure element, in eV", "methods_and_checks": [{"for": ["C49 TiSi₂ (Ti site)", "TiSi (Ti site)", "TiSi₂ (Ti site)", "Ti₅Si₃ (Ti site)", "CoSi₂ (Co site)", "NiSi₂ (Ni site)", "Ni₂Si (Ni site)", "Ni₃Si (Ni site)", "ZrSi₂ (Zr site)", "NbSi₂ (Nb site)", "MoSi₂ (Mo site)", "Mo₃Si (Mo site)", "CsCl-type RuSi (Ru site)", "RhSi (Rh site)", "Pd₂Si (Pd site)", "WSi₂ (W site)", "IrSi (Ir site)"], "about": "Calculated in the DFT code at 0 K, at r²SCAN's structures, which began from a learned potential's search. The other methods are single points. These solution energies haven't been checked against measurements."}, {"for": ["VSi₂ (V site)", "CoSi (Co site)"], "about": "The other methods are single points. These solution energies haven't been checked against measurements."}], "members": [{"member": "C49 TiSi₂ (Ti site)", "r²SCAN": 0.71, "PBEsol": 0.75, "RPBE": 0.68, "optB86b-vdW": 0.76}, {"member": "TiSi (Ti site)", "r²SCAN": 0.49, "PBEsol": 0.51, "RPBE": 0.49, "optB86b-vdW": 0.55}, {"member": "TiSi₂ (Ti site)", "r²SCAN": 0.1, "PBEsol": 0.16, "RPBE": 0.12, "optB86b-vdW": 0.19}, {"member": "Ti₅Si₃ (Ti site)", "r²SCAN": 0.3, "PBEsol": 0.3, "RPBE": 0.3, "optB86b-vdW": 0.33}, {"member": "VSi₂ (V site)"}, {"member": "CoSi (Co site)"}, {"member": "CoSi₂ (Co site)", "r²SCAN": 2.91, "PBEsol": 3.18, "RPBE": 2.81, "optB86b-vdW": 3.01}, {"member": "NiSi₂ (Ni site)", "r²SCAN": 3.01, "PBEsol": 2.97, "RPBE": 2.67, "optB86b-vdW": 2.73}, {"member": "Ni₂Si (Ni site)", "r²SCAN": 1.17, "PBEsol": 1.29, "RPBE": 0.98, "optB86b-vdW": 1.1}, {"member": "Ni₃Si (Ni site)", "r²SCAN": 1.05, "PBEsol": 1.11, "RPBE": 0.88, "optB86b-vdW": 0.96}, {"member": "ZrSi₂ (Zr site)", "r²SCAN": 1.38, "PBEsol": 1.28, "RPBE": 1.27, "optB86b-vdW": 1.35}, {"member": "NbSi₂ (Nb site)", "r²SCAN": 0.22, "PBEsol": 0.22, "RPBE": 0.23, "optB86b-vdW": 0.22}, {"member": "MoSi₂ (Mo site)", "note": "Its own record lists a doubt.", "r²SCAN": 0.4, "PBEsol": 0.38, "RPBE": 0.38, "optB86b-vdW": 0.35}, {"member": "Mo₃Si (Mo site)", "r²SCAN": -0.26, "PBEsol": -0.2, "RPBE": -0.18, "optB86b-vdW": -0.2}, {"member": "CsCl-type RuSi (Ru site)", "r²SCAN": 1.97, "PBEsol": 1.8, "RPBE": 1.77, "optB86b-vdW": 1.7}, {"member": "RhSi (Rh site)", "note": "Its own record lists a doubt.", "r²SCAN": 2.01, "PBEsol": 2.07, "RPBE": 1.86, "optB86b-vdW": 1.9}, {"member": "Pd₂Si (Pd site)", "r²SCAN": 1.15, "PBEsol": 1.23, "RPBE": 1.1, "optB86b-vdW": 1.19}, {"member": "WSi₂ (W site)", "note": "Its own record lists a doubt.", "r²SCAN": -0.23, "PBEsol": -0.24, "RPBE": -0.25, "optB86b-vdW": -0.26}, {"member": "IrSi (Ir site)", "r²SCAN": 0.83, "PBEsol": 0.83, "RPBE": 0.73, "optB86b-vdW": 0.7}]}, {"quantity": "the migration barrier of the guest and a vacancy as a pair, along the easiest direction, in eV"}, {"quantity": "the activation energy at a fixed concentration of vacancies, in eV"}, {"quantity": "the binding energy of the lowest pair of the guest and a vacancy, positive where they attract, in eV"}]}